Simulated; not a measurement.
{"formula": "Co4Zn3", "space_group": "I4/mmm", "property": "Bader charges", "method": {"name": "r²SCAN, with Bader's analysis of the density", "program": "our DFT code", "known_error": "In our tests on over 100 crystals, our DFT code's and VASP's mean charges of an element differed by 0.01 e in the median, and by about 0.3 e at most, in perchlorates, where our DFT code's match a calculation with all the electrons."}, "notes": ["A Bader charge is not an oxidation state: in a salt it's usually smaller, and in an alloy it also counts how the atoms share the space.", "Our own script averages the atoms' charges, and gives any maximum of the density on a bond between two like atoms of a non-metal or metalloid to those atoms.", "Electrons between the atoms, as in an electride, count as an atom's unless the density has a maximum there.", "The remaining notes are on the crystal's structure and ground state.", "r²SCAN puts the magnetic metals Cr, Fe and Co too low in energy beside many of their compounds, so one that has been made can seem unstable, most of all where that element is among its competing phases.", "r²SCAN can give a metal moments that are too large, or that the real one lacks, and can choose the wrong order."], "structure": {"cell": {"a": 2.627, "c": 24.105}, "sites": [["Co", "4e", 0, 0, 0.1358], ["Co", "4e", 0, 0, 0.4268], ["Zn", "2a", 0, 0, 0], ["Zn", "4e", 0, 0, 0.2912]], "relaxed_in": "r²SCAN", "starting_structure": "a calculated one from the Alexandria database"}, "values": {"mean_charges_e": {"Co": -0.04, "Zn": 0.05}, "mean_basin_volumes_Å3": {"Co": 11.4, "Zn": 12.5}}, "ground_state": {"method": "r²SCAN", "program": "our DFT code", "energy_above_hull_meV_per_atom": 58, "magnetic_order": "ferromagnetic"}, "run_times": {"this_property": ["Our DFT code, r²SCAN single point with Bader charges (7 atoms, 1,600 k-points, spin-polarised): 83 s on 4 vCPUs (AMD EPYC)."]}}